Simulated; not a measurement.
{"formula": "ZrRu2IrB", "space_group": "P4/mmm", "property": "plasma frequency and Fermi velocity", "method": {"name": "r²SCAN", "program": "The DFT code and BoltzTraP2 26.3.1", "known_error": "In our tests on 28 metals, its plasma frequencies missed the measured ones by 13% in the median and were mostly too high, most of all in the magnets Fe and FeSn, at 1.7 and 2.6 times the measured."}, "notes": ["BoltzTraP2 interpolated the bands from 270 irreducible k-points. The sums over the Fermi surface are at 300 K, without spin–orbit coupling. The plasma frequency is Drude's, unscreened. All electrons are taken to have one mean free path λ, which isn't calculated. Correlations that make electrons heavier are left out."], "values": {"plasma_frequency_eV": 4.1, "rms_fermi_velocity_1e5_m_per_s": 5.72, "resistivity_times_mean_free_path_1e-16_ohm_m2": 17.0, "lowest_plasma_frequency_eV": 3.68, "highest_plasma_frequency_eV": 4.29, "resistivity_times_mean_free_path_along_best_axis_1e-16_ohm_m2": 15.7, "resistivity_times_mean_free_path_along_worst_axis_1e-16_ohm_m2": 20.4}, "structure": {"cell": {"a": 4.125, "c": 4.08}, "sites": [["Zr", "1a", 0, 0, 0], ["Ru", "2e", 0, 0.5, 0.5], ["Ir", "1c", 0.5, 0.5, 0], ["B", "1d", 0.5, 0.5, 0.5]], "relaxed_in": "r²SCAN", "starting_structure": "a calculated one from the Alexandria database"}, "ground_state": {"method": "r²SCAN", "program": "dft", "energy_above_hull_meV_per_atom": 0, "magnetic_order": "none"}, "notes_on_the_results": {"notes": ["The plasma frequency is 4.29 eV in the ab plane and 3.68 along c, with a root mean square of 4.10. On their own k-mesh, these sums have 0.27 states per eV and atom at the Fermi level.", "The resistivity times λ is 15.7 × 10⁻¹⁶ Ω m² in the ab plane and 20.4 along c, with a harmonic mean of 17.0."]}, "run_times": {"this_property": ["r²SCAN single point with band energies, 3 runs (5 atoms, 600 k-points): from 9 s (bands at 112 k-points) to 12 s (bands at 320 k-points) on 4 vCPUs (AMD EPYC), summing to 31 s.", "BoltzTraP2, band interpolation and Boltzmann transport, 2 runs (5 atoms, 4 bands): 4 s (112 irreducible k-points) and 5 s (270 irreducible k-points) on 4 vCPUs (AMD EPYC).", "Together these used 2.7 vCPU-minutes."]}}